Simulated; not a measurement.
{"formula": "CaPb2TeO6", "space_group": "P2_1/c", "property": "spin–orbit splittings at the band edges", "method": {"name": "r²SCAN with spin–orbit coupling", "program": "dft", "known_error": "In our tests on 11 semiconductors with no atom heavier than tellurium, r²SCAN's split-off energies were typically 5% under the measured ones (in Carrier and Wei, arXiv:cond-mat/0403409), while its gaps are usually too narrow, and its spin splittings have had only one test against measurement (Sakano et al., arXiv:1205.3005)."}, "notes": ["The bands, and so the gap, were made self-consistent with spin–orbit coupling, with no atom moved.", "The crystal has an inversion, which with time reversal keeps every level twofold, so no band's spins are split.", "Coordinates of k are in the reciprocal axes of the conventional cell.", "The remaining notes are on the crystal's structure and ground state.", "The gap in r²SCAN is typically 20 to 30% too narrow, by our tests.", "With spin–orbit coupling a gap in r²SCAN is usually too narrow, so it needn't be nearer the real one than the gap without."], "values": {"r²SCAN_gap_without_the_coupling_eV": 3.56, "r²SCAN_gap_with_the_coupling_eV": 3.25, "valence_top_at": "near k = (0, 0.29, 0)", "conduction_bottom_at": "zone-boundary point k = (0.5, 0.5, −0.5)", "valence_spin_splitting_meV": 0, "valence_spin_splitting_coefficient_α_eV_Å": 0, "conduction_spin_splitting_meV": 0, "conduction_spin_splitting_coefficient_α_eV_Å": 0}, "structure": {"cell": {"a": 5.69, "b": 6.109, "c": 10.125, "beta": 124.31}, "sites": [["Ca", "2a", 0, 0, 0], ["Pb", "4e", 0.2249, 0.0536, 0.7292], ["Te", "2d", 0.5, 0, 0.5], ["O", "4e", 0.2147, 0.1854, 0.4907], ["O", "4e", 0.2524, 0.7557, 0.4566], ["O", "4e", 0.3234, 0.0423, 0.273]], "relaxed_in": "r²SCAN", "starting_structure": "a calculated one from the Alexandria database"}, "ground_state": {"method": "r²SCAN", "program": "dft", "energy_above_hull_meV_per_atom": 9, "magnetic_order": "none"}, "notes_on_the_results": {"notes": ["Without the coupling, neither edge is a threefold level that lies clear of the other bands, so no split-off energy is given.", "The remaining notes are on the crystal's structure and ground state.", "The crystal lies 9 meV per atom above another structure of this formula, one from OQMD in space group P2_1/c too but with its atoms arranged differently."]}, "run_times": {"this_property": ["r²SCAN+SOC single point with band energies (20 atoms, 36 k-points, with a search for the band edges over many further k-points): 13 s on 16 vCPUs (AMD EPYC)."]}}